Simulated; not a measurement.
{"formula": "PtCu5Au4", "space_group": "P4/mmm", "property": "electric field gradients and quadrupole couplings", "method": {"name": "r²SCAN", "program": "dft", "known_error": "These runs use's own PAW data, which differ from the ground state's."}, "notes": ["The gradients are for atoms at rest. Vzz is the tensor's principal value of largest size. A coupling is the size of eQVzz/h, for the isotope's tabulated quadrupole moment Q (Stone, IAEA, INDC(NDS)-0833, 2021). A site's number counts its element's sites in the structure's order.", "Spin–orbit coupling is left out, which can move the gradients at and beside Pt and Au. In our tests it moved some heavy elements' by next to nothing, and Bi's in Bi₂Se₃ by over half.", "At Pt, Cu1 and Cu3, a coarser mesh of k-points may change the gradient by up to a quarter, or by 0.04 × 10²¹ V/m² where it is small.", "We haven't compared a gradient at Pt with measurement, so the known error doesn't cover it."], "caution": "Some of these results are doubtful; see the notes after them.", "structure": {"cell": {"a": 2.835, "c": 17.772}, "sites": [["Pt", "1a", 0, 0, 0], ["Cu", "1d", 0.5, 0.5, 0.5], ["Cu", "2h", 0.5, 0.5, 0.0944], ["Cu", "2h", 0.5, 0.5, 0.297], ["Au", "2g", 0, 0, 0.1958], ["Au", "2g", 0, 0, 0.3986]], "relaxed_in": "r²SCAN", "starting_structure": "a calculated one from the Alexandria database"}, "values": {"sites": {"Pt": {"Vzz_1e21_V_per_m2": 7.72, "asymmetry": 0.0}, "Cu1": {"Vzz_1e21_V_per_m2": -0.91, "asymmetry": 0.0, "isotope": "63Cu", "quadrupole_coupling_size_MHz": 4.86, "highest_NQR_line_MHz": 2.43}, "Cu2": {"Vzz_1e21_V_per_m2": null}, "Cu3": {"Vzz_1e21_V_per_m2": -0.92, "asymmetry": 0.0, "isotope": "63Cu", "quadrupole_coupling_size_MHz": 4.9, "highest_NQR_line_MHz": 2.45}, "Au1": {"Vzz_1e21_V_per_m2": 6.49, "asymmetry": 0.0, "Vzz_axis": "along c", "isotope": "197Au", "quadrupole_coupling_size_MHz": 85.8, "highest_NQR_line_MHz": 42.9}, "Au2": {"Vzz_1e21_V_per_m2": 6.9, "asymmetry": 0.0, "Vzz_axis": "along c", "isotope": "197Au", "quadrupole_coupling_size_MHz": 91.3, "highest_NQR_line_MHz": 45.6}}}, "ground_state": {"method": "r²SCAN", "program": "dft", "energy_above_hull_meV_per_atom": 6, "magnetic_order": "none"}, "notes_on_the_results": {"notes": ["In 10²¹ V/m², Vzz comes out as −0.18 (asymmetry 0.00) at Cu2. That isn't given as a value, since it changes much with the k-points.", "By Löwdin's projections in the DFT code, Au1's d orbitals hold 9.75 electrons, and dxy + dx²−y² − (dxz + dyz)/2 − dz² is −0.02, with z along the axis of Vzz; Au2's d orbitals hold 9.75 electrons, and dxy + dx²−y² − (dxz + dyz)/2 − dz² is −0.02, with z along the axis of Vzz. These counts move charge from anions to cations, so they compare only between sites with like neighbours, and to about 0.03 electron. A positive imbalance makes Vzz more positive, but uneven p orbitals, which aren't counted, often outweigh it.", "The gradient at Pt is what is left of large parts that cancel.", "The gradient at Au1 and Au2 is less sure than the known error says. Those of linear gold(I) were 11 to 38% too small, and those of square-planar gold(III) up to 1.9 mm/s off, most of all where the measured one is near zero."]}, "run_times": {"this_property": ["r²SCAN single point with electric field gradients (10 atoms, 2,700 k-points): 2.9 min on 4 vCPUs (Intel Xeon).", "r²SCAN single point with electric field gradients on a coarser k-mesh as a check (10 atoms, 1,296 k-points): 51 s on 4 vCPUs (Intel Xeon).", "r²SCAN single point (10 atoms, 576 k-points): 32 s on 4 vCPUs (AMD EPYC).", "Together these used 17 vCPU-minutes."]}}